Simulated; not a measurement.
{"formula": "Tl4SiS4", "space_group": "Cc", "property": "phonon spectrum", "method": {"name": "harmonic phonons by finite displacements in r²SCAN+rVV10", "program": "The DFT code for the forces and phonopy 4.13 for the interpolation, with our own scripts for the force constants and sums", "known_error": "In our tests of r²SCAN on insulators without moments, the highest optical frequency at Γ, without any longitudinal shift, was typically 1.3% from the measured one (91 crystals) and the entropy at 298 K 1.2% (62), with nine in ten within about 6 and 4%, but one soft polar mode was 30% too low."}, "notes": ["The force constants are from frozen waves at 6 distinct wavevectors, on a superlattice that is at least 15 Å across.", "The LO–TO splitting is from Born charges and ε∞ found by perturbation theory with r²SCAN.", "The optical frequencies at Γ are without the shift of the longitudinal modes.", "The sums over the modes are given whether or not the crystal survives to each temperature, and leave out anharmonicity and thermal expansion.", "An instability between the calculated wavevectors could be missed, as could a weak one to a uniform strain.", "The Debye temperature is that of a Debye spectrum with the same mean frequency, and can lie far from the usual one, which rests on the sound waves.", "The dispersion's lines are in the reciprocal axes of the conventional cell, and run from Γ up to the wave that doubles the primitive cell. A point with * is interpolated, which is least sure for the lowest branches, and can make a real mode imaginary. At ζ = 0 the longitudinal modes have their shift for that direction.", "Wavevectors q are in the reciprocal axes of the conventional cell.", "The vibrations are calculated without spin–orbit coupling, which can shift them with such heavy atoms.", "The remaining notes are on the crystal's structure and ground state.", "The gap in r²SCAN+rVV10 is typically 20 to 30% too narrow, by our tests.", "With spin–orbit coupling a gap in r²SCAN+rVV10 is usually too narrow, so it needn't be nearer the real one than the gap without."], "values": {"has_imaginary_modes": false, "highest_frequency_cm-1": 523, "optical_frequencies_at_gamma_cm-1": [20, 22, 27, 28, 29, 32, 32, 33, 36, 37, 39, 40, 43, 46, 49, 51, 56, 58, 61, 68, 68, 81, 86, 96, 108, 110, 110, 118, 122, 126, 136, 144, 144, 180, 191, 195, 204, 227, 228, 242, 242, 249, 250, 386, 388, 491, 493, 498, 499, 505, 509], "highest_longitudinal_frequency_at_gamma_cm-1": 523, "frequencies_at_zone_boundary_cm-1": {"q = (1, 0, 0)": [16, 20, 22, 23, 24, 26, 28, 29, 32, 33, 36, 38, 43, 44, 45, 46, 48, 48, 52, 55, 60, 60, 66, 70, 78, 92, 104, 106, 109, 118, 120, 130, 132, 138, 142, 160, 177, 190, 201, 218, 228, 228, 240, 243, 251, 258, 387, 387, 488, 496, 501, 505, 507, 517], "q = (1/2, 1/2, 0)": [17, 18, 19, 20, 25, 26, 28, 30, 31, 33, 35, 38, 39, 41, 44, 46, 47, 49, 51, 54, 57, 60, 65, 70, 84, 90, 102, 104, 112, 119, 122, 127, 131, 140, 143, 156, 185, 187, 199, 206, 229, 231, 240, 244, 249, 259, 386, 388, 489, 498, 499, 503, 510, 516], "q = (0, 0, 1/2)": [17, 17, 25, 25, 29, 29, 31, 31, 33, 33, 38, 38, 41, 41, 44, 44, 48, 48, 53, 53, 58, 58, 68, 68, 92, 92, 107, 107, 114, 114, 121, 121, 138, 138, 141, 141, 185, 185, 204, 204, 231, 231, 242, 242, 253, 253, 386, 386, 492, 492, 505, 505, 509, 509], "q = (1, 0, 1/2)": [18, 18, 25, 25, 26, 26, 29, 29, 33, 33, 35, 35, 39, 39, 44, 44, 46, 46, 53, 53, 59, 59, 69, 69, 85, 85, 108, 108, 113, 113, 124, 124, 132, 132, 140, 140, 182, 182, 203, 203, 233, 233, 241, 241, 251, 251, 387, 387, 495, 495, 502, 502, 513, 513], "q = (1/2, 1/2, 1/2)": [19, 20, 22, 23, 26, 29, 30, 30, 31, 34, 36, 38, 40, 41, 43, 45, 47, 48, 51, 55, 58, 60, 66, 70, 82, 90, 103, 107, 111, 115, 121, 124, 131, 138, 142, 146, 175, 189, 200, 206, 229, 232, 241, 244, 250, 254, 386, 387, 491, 495, 501, 505, 507, 516]}, "dispersion_cm-1": {"(ζ, 0, 0)": {"ζ = 0": [0, 0, 0, 22, 24, 27, 28, 29, 31, 33, 33, 36, 37, 39, 40, 43, 46, 49, 51, 56, 58, 61, 69, 69, 86, 88, 102, 108, 110, 116, 121, 122, 134, 136, 144, 162, 181, 191, 195, 204, 227, 229, 242, 244, 249, 259, 386, 388, 491, 498, 498, 501, 509, 519], "ζ = 1/2*": [13, 16, 22, 22, 26, 26, 28, 28, 30, 34, 36, 36, 39, 41, 42, 46, 47, 48, 52, 54, 57, 60, 66, 69, 85, 89, 104, 106, 109, 120, 122, 126, 133, 134, 144, 159, 183, 187, 197, 210, 229, 229, 241, 242, 250, 259, 387, 387, 490, 497, 500, 504, 507, 518], "ζ = 1": [16, 20, 22, 23, 24, 26, 28, 29, 32, 33, 36, 38, 43, 44, 45, 46, 48, 48, 52, 55, 60, 60, 66, 70, 78, 92, 104, 106, 109, 118, 120, 130, 132, 138, 142, 160, 177, 190, 201, 218, 228, 228, 240, 243, 251, 258, 387, 387, 488, 496, 501, 505, 507, 517]}, "(0, ζ, 0)": {"ζ = 0": [0, 0, 0, 20, 23, 27, 28, 29, 31, 32, 33, 36, 38, 39, 40, 44, 46, 49, 51, 56, 58, 65, 69, 69, 81, 92, 96, 108, 110, 118, 120, 126, 131, 144, 144, 158, 179, 191, 195, 204, 228, 228, 242, 245, 250, 256, 386, 388, 493, 495, 499, 504, 505, 516], "ζ = 1/2*": [15, 17, 19, 24, 25, 26, 28, 31, 32, 33, 35, 37, 39, 40, 42, 44, 45, 50, 52, 55, 57, 61, 67, 68, 82, 92, 102, 106, 112, 116, 119, 126, 133, 140, 144, 156, 179, 193, 198, 208, 227, 229, 241, 243, 251, 256, 387, 387, 491, 497, 499, 504, 506, 516], "ζ = 1": [16, 20, 22, 23, 24, 26, 28, 29, 32, 33, 36, 38, 43, 44, 45, 46, 48, 48, 52, 55, 60, 60, 66, 70, 78, 92, 104, 106, 109, 118, 120, 130, 132, 138, 142, 160, 177, 190, 201, 218, 228, 228, 240, 243, 251, 258, 387, 387, 488, 496, 501, 505, 507, 517]}, "(0, 0, ζ)": {"ζ = 0": [0, 0, 0, 20, 22, 27, 29, 29, 31, 32, 33, 36, 37, 40, 40, 43, 46, 49, 51, 56, 58, 61, 69, 69, 86, 86, 107, 108, 110, 117, 121, 122, 136, 136, 144, 152, 180, 191, 195, 204, 227, 231, 242, 243, 249, 254, 386, 388, 491, 498, 498, 501, 509, 516], "ζ = 1/4*": [12, 14, 23, 24, 26, 28, 29, 30, 31, 33, 34, 37, 38, 40, 42, 45, 45, 49, 52, 56, 57, 61, 68, 68, 88, 90, 106, 109, 111, 115, 121, 122, 136, 136, 143, 148, 182, 189, 199, 205, 230, 230, 242, 243, 250, 255, 386, 387, 491, 496, 502, 503, 508, 515], "ζ = 1/2": [17, 17, 25, 25, 29, 29, 31, 31, 33, 33, 38, 38, 41, 41, 44, 44, 48, 48, 53, 53, 58, 58, 68, 68, 92, 92, 107, 107, 114, 114, 121, 121, 138, 138, 141, 141, 185, 185, 204, 204, 231, 231, 242, 242, 253, 253, 386, 386, 492, 492, 505, 505, 509, 509]}}, "density_of_states": {"bin_width_cm-1": 40, "percent_of_modes": [24, 21, 11, 11, 5, 6, 7, 0, 0, 4, 0, 0, 11, 0]}, "mean_frequency_cm-1": 155, "mean_frequency_by_element_cm-1": {"Tl": 45, "Si": 381, "S": 209}, "debye_temperature_of_the_mean_frequency_K": 298, "widest_gap_cm-1": 126, "branch_groups": [{"branches": 24, "range_cm-1": [0, 70], "kinetic_energy_percent": {"Tl": 93}}, {"branches": 12, "range_cm-1": [78, 162], "kinetic_energy_percent": {"S": 79, "Tl": 12}}, {"branches": 4, "range_cm-1": [175, 218], "kinetic_energy_percent": {"S": 96}}, {"branches": 2, "range_cm-1": [227, 233], "kinetic_energy_percent": {"S": 84, "Si": 15}}, {"branches": 4, "range_cm-1": [240, 260], "kinetic_energy_percent": {"S": 87, "Si": 12}}, {"branches": 2, "range_cm-1": [386, 388], "kinetic_energy_percent": {"S": 99}}, {"branches": 6, "range_cm-1": [488, 523], "kinetic_energy_percent": {"Si": 65, "S": 35}}], "zero_point_energy_meV_per_atom": 28.9, "vibrational_free_energy_meV_per_atom": {"50 K": 26, "100 K": 17, "200 K": -14, "298 K": -55, "600 K": -225, "1000 K": -509}, "vibrational_entropy_J_per_K_mol_atoms": {"50 K": 12.1, "100 K": 22.5, "200 K": 36.1, "298 K": 45.0, "600 K": 61.7, "1000 K": 74.3}, "isochoric_heat_capacity_J_per_K_mol_atoms": {"50 K": 12.5, "100 K": 17.4, "200 K": 21.5, "298 K": 23.1, "600 K": 24.4, "1000 K": 24.7}, "isochoric_specific_heat_at_298_K_J_per_g_K": 0.213, "mean_on_site_force_constant_N_per_m": {"Tl": 33, "Si": 288, "S": 112}, "rms_displacement_along_one_axis_at_298_K_Å": {"Tl": 0.19, "Si": 0.138, "S": 0.167}, "rms_displacement_along_one_axis_at_0_K_Å": {"Tl": 0.048, "Si": 0.052, "S": 0.062}, "rms_displacement_by_axis_at_298_K_Å": {"Tl": {"a": 0.192, "b": 0.18, "c": 0.2}, "Si": {"a": 0.14, "b": 0.145, "c": 0.131}, "S": {"a": 0.168, "b": 0.167, "c": 0.167}}}, "structure": {"cell": {"a": 12.526, "b": 11.184, "c": 7.513, "beta": 112.79}, "sites": [["Tl", "4a", 0, -0.0022, 0], ["Tl", "4a", 0.0902, 0.2909, 0.4738], ["Tl", "4a", 0.1625, 0.374, 0.9953], ["Tl", "4a", 0.2967, 0.1133, 0.9042], ["Si", "4a", 0.3731, 0.2102, 0.4487], ["S", "4a", 0.2066, 0.1475, 0.2644], ["S", "4a", 0.3523, 0.3484, 0.6271], ["S", "4a", 0.456, 0.2779, 0.2709], ["S", "4a", 0.4693, 0.0641, 0.6211]], "relaxed_in": "r²SCAN+rVV10", "starting_structure": "a calculated one from the Materials Project"}, "ground_state": {"method": "r²SCAN+rVV10", "program": "dft", "energy_above_hull_meV_per_atom": 0, "magnetic_order": "none"}, "notes_on_the_results": {"notes": ["The zone's boundary is listed only where a wave doubles the cell. The softest mode there has 91% of its kinetic energy on Tl."]}, "run_times": {"this_property": ["r²SCAN+rVV10 single point, 244 runs: from 11 s (18 atoms, 4×4×4 k-mesh) to 45 s (36 atoms, 32 k-points) on 16 vCPUs, summing to 1.9 h.", "r²SCAN DFPT permittivity and Born charges with their ground state (18 atoms, 36 k-points, further k-points of its own for the field's response): 52 s on 16 vCPUs (AMD EPYC).", "phonopy, phonon spectrum and thermal properties from given force constants (18 atoms): 8 s on 4 vCPUs (Intel Xeon).", "phonopy, phonon density of states from given force constants (18 atoms): 3 s on 4 vCPUs (Intel Xeon).", "phonopy, phonon dispersion from given force constants (18 atoms): 1 s on 4 vCPUs (Intel Xeon).", "Together these used 30 vCPU-hours."]}}